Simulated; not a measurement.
{"formula": "Rb2CeU2S6", "space_group": "C2/m", "property": "Bader charges", "method": {"name": "r²SCAN+rVV10, with Bader's analysis of the density", "program": "our DFT code", "known_error": "In our tests on over 100 crystals, our DFT code's and VASP's mean charges of an element differed by 0.01 e in the median, and by about 0.3 e at most, in perchlorates, where our DFT code's match a calculation with all the electrons."}, "notes": ["A Bader charge is not an oxidation state: in a salt it's usually smaller, and in an alloy it also counts how the atoms share the space.", "Our own script averages the atoms' charges, and gives any maximum of the density on a bond between two like atoms of a non-metal or metalloid to those atoms.", "Electrons between the atoms, as in an electride, count as an atom's unless the density has a maximum there.", "The values leave out spin–orbit coupling.", "The remaining notes are on the crystal's structure and ground state.", "r²SCAN leaves the 4f electron of trivalent Ce at the Fermi level, which can make an insulator a metal. A partly filled 4f shell has several states in r²SCAN, and a calculation can end in one that is up to 0.1 eV per atom above the lowest.", "A partly filled 5f shell has several states in r²SCAN, and a calculation can end in one that is up to 0.1 eV per atom above the lowest, with another gap and another ranking of the magnetic orders.", "The ground state's moments on uranium are the spins alone, without the orbital moments that spin–orbit coupling brings. The real moments on uranium, and their order, may be quite different, or they may vanish.", "r²SCAN puts the filled 5f levels of uranium too high and the empty ones too low, which can close a gap, and then makes its magnetic order unreliable.", "r²SCAN+rVV10 can give a metal moments that are too large, or that the real one lacks, and can choose the wrong order."], "caution": "The crystal's structure or ground state is in some doubt; see the notes after the results.", "structure": {"cell": {"a": 7.133, "b": 12.469, "c": 8.038, "beta": 106.86}, "sites": [["Rb", "4g", 0, 0.1647, 0], ["Ce", "2c", 0, 0, 0.5], ["U", "4h", 0, 0.3344, 0.5], ["S", "4i", 0.2784, 0, 0.3078], ["S", "8j", 0.2331, 0.1726, 0.6898]], "relaxed_in": "r²SCAN+rVV10", "starting_structure": "a calculated one from the Alexandria database"}, "values": {"mean_charges_e": {"Rb": 0.82, "Ce": 1.87, "U": 2.04, "S": -1.27}, "mean_basin_volumes_Å3": {"Rb": 29.1, "Ce": 20.8, "U": 20.7, "S": 34.2}}, "ground_state": {"method": "r²SCAN+rVV10", "program": "our DFT code", "energy_above_hull_meV_per_atom": 22, "magnetic_order": "ferromagnetic", "kind_of_order_is_decided_in_this_method": false}, "notes_on_the_results": {"notes": ["The basins leave out 5% of the cell, where the density is under 0.001 electrons per bohr³.", "The remaining notes are on the crystal's structure and ground state.", "The magnetic order is undecided, since the lowest states are too close to rank with confidence.", "A distortion to a lower symmetry strains the crystal by up to 0.4% and shifts atoms by up to 0.02 Å, which is averaged out in the structure that is given."]}, "run_times": {"this_property": ["Our DFT code, r²SCAN+rVV10 single point with Bader charges, with its SCF unconverged (22 atoms, 144 k-points, spin-polarised): 19 min on 16 vCPUs (Intel Xeon).", "Our DFT code, r²SCAN+rVV10 single point with Bader charges (22 atoms, 144 k-points, spin-polarised): 79 min on 32 vCPUs (Intel Xeon).", "Together these used 47 vCPU-hours."]}}